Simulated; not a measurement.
{"series": "Ions by the loss of X from Sn(NH2)2X2, in the gas", "what_changes": "the ligand X", "about": "These values are gathered from the members' own records, and the series may have further members that aren't given here. A pair of members is compared in the methods that have both. The methods disagree on it if two put it in opposite orders, each by more than any stated margin, and it's otherwise too close to tell if one is within that margin. Signs are counted likewise. A percentage is null where the mean size is within the margin. Agreement between methods doesn't show that they're right.", "quantities": [{"quantity": "the threshold at 0 K of dissociative attachment, with the electron on what is lost, in eV", "methods_and_checks": ["A threshold is the least energy that an electron has to bring for the parts at rest, with no barrier or resonance calculated, and a negative one means that the step gives out energy. Single points in PySCF, in a triple-zeta basis with diffuse functions (quadruple zeta for CCSD(T)), on ωB97X-D3(BJ) structures, with a shared spin–orbit shift and, unless the value is vertical, zero-point energy. A member may never have been made. Each ion has the lowest form that any start reached. Other isomers weren't searched for, and may lie lower. Thresholds of attachment aren't checked against measurements."], "members": [{"member": "e⁻ + SnH2(NH2)2 → SnH(NH2)2 + H⁻ (X = H)", "ωB97M-V": 2.28, "PBE0-D3(BJ)": 2.31, "r²SCAN-D4": 2.16, "B2GP-PLYP-D3(BJ)": 2.45, "CCSD(T)": 2.36}, {"member": "e⁻ + SnMe2(NH2)2 → SnMe(NH2)2 + CH3⁻ (X = Me)", "ωB97M-V": 2.8, "PBE0-D3(BJ)": 2.79, "r²SCAN-D4": 2.61, "B2GP-PLYP-D3(BJ)": 2.82, "CCSD(T)": 2.83}, {"member": "e⁻ + SnF2(NH2)2 → SnF(NH2)2 + F⁻ (X = F)", "ωB97M-V": 1.55, "PBE0-D3(BJ)": 1.47, "r²SCAN-D4": 1.43, "B2GP-PLYP-D3(BJ)": 1.48, "CCSD(T)": 1.64}, {"member": "e⁻ + SnCl2(NH2)2 → SnCl(NH2)2 + Cl⁻ (X = Cl)", "ωB97M-V": 0.21, "PBE0-D3(BJ)": 0.18, "r²SCAN-D4": 0.07, "B2GP-PLYP-D3(BJ)": 0.22, "CCSD(T)": 0.3}], "agreement": {"margin": 0.05, "all methods": {"on_each_member's_sign": {"agree": 4, "disagree": 0}, "on_each_pair's_order": {"agree": 6, "disagree": 0}}, "PBE0-D3(BJ) against ωB97M-V": {"on_each_member's_sign": {"agree": 4, "disagree": 0}, "on_each_pair's_order": {"agree": 6, "disagree": 0}, "mean_difference": -0.0225, "mean_absolute_difference_as_percent_of_the_mean_size": 2.2, "mean_absolute_difference_in_changes_between_members_as_percent_of_their_mean_size": 4.1}, "r²SCAN-D4 against ωB97M-V": {"on_each_member's_sign": {"agree": 4, "disagree": 0}, "on_each_pair's_order": {"agree": 6, "disagree": 0}, "mean_difference": -0.142, "mean_absolute_difference_as_percent_of_the_mean_size": 8.3, "mean_absolute_difference_in_changes_between_members_as_percent_of_their_mean_size": 2.7}, "B2GP-PLYP-D3(BJ) against ωB97M-V": {"on_each_member's_sign": {"agree": 4, "disagree": 0}, "on_each_pair's_order": {"agree": 6, "disagree": 0}, "mean_difference": 0.0325, "mean_absolute_difference_as_percent_of_the_mean_size": 3.9, "mean_absolute_difference_in_changes_between_members_as_percent_of_their_mean_size": 8.6}, "CCSD(T) against ωB97M-V": {"on_each_member's_sign": {"agree": 4, "disagree": 0}, "on_each_pair's_order": {"agree": 6, "disagree": 0}, "mean_difference": 0.0725, "mean_absolute_difference_as_percent_of_the_mean_size": 4.2, "mean_absolute_difference_in_changes_between_members_as_percent_of_their_mean_size": 2.2}}}, {"quantity": "the threshold at 0 K of dissociative ionisation, in eV", "methods_and_checks": ["A threshold is the least energy that an electron has to bring for the parts at rest, with no barrier or resonance calculated, and a negative one means that the step gives out energy. Single points in PySCF, in a triple-zeta basis with diffuse functions (quadruple zeta for CCSD(T)), on ωB97X-D3(BJ) structures, with a shared spin–orbit shift and, unless the value is vertical, zero-point energy. A member may never have been made. Each ion has the lowest form that any start reached. Other isomers weren't searched for, and may lie lower. The check that follows covers only the members that are marked as within it. On 16 measured thresholds of dissociative ionisation (of halomethanes, three hydrides and three carbonyls), ωB97M-V is off by a mean of 0.25 eV (2.1%), which passes the limit of 3% that was set beforehand, as do its trends."], "members": [{"member": "e⁻ + SnH2(NH2)2 → SnH(NH2)2⁺ + H + 2 e⁻ (X = H)", "ωB97M-V": 9.66, "PBE0-D3(BJ)": 9.54, "r²SCAN-D4": 9.62, "B2GP-PLYP-D3(BJ)": 9.56, "CCSD(T)": 9.71}, {"member": "e⁻ + SnMe2(NH2)2 → SnMe(NH2)2⁺ + CH3 + 2 e⁻ (X = Me)", "ωB97M-V": 9.14, "PBE0-D3(BJ)": 9.03, "r²SCAN-D4": 8.92, "B2GP-PLYP-D3(BJ)": 9.04, "CCSD(T)": 9.19}, {"member": "e⁻ + SnF2(NH2)2 → SnF(NH2)2⁺ + F + 2 e⁻ (X = F)", "ωB97M-V": 12.44, "PBE0-D3(BJ)": 12.29, "r²SCAN-D4": 12.46, "B2GP-PLYP-D3(BJ)": 12.4, "CCSD(T)": 12.54}, {"member": "e⁻ + SnCl2(NH2)2 → SnCl(NH2)2⁺ + Cl + 2 e⁻ (X = Cl)", "ωB97M-V": 11.07, "PBE0-D3(BJ)": 11.02, "r²SCAN-D4": 11.12, "B2GP-PLYP-D3(BJ)": 11.01, "CCSD(T)": 11.1}], "agreement": {"margin": 0.05, "all methods": {"on_each_member's_sign": {"agree": 4, "disagree": 0}, "on_each_pair's_order": {"agree": 6, "disagree": 0}}, "PBE0-D3(BJ) against ωB97M-V": {"on_each_member's_sign": {"agree": 4, "disagree": 0}, "on_each_pair's_order": {"agree": 6, "disagree": 0}, "mean_difference": -0.108, "mean_absolute_difference_as_percent_of_the_mean_size": 1.0, "mean_absolute_difference_in_changes_between_members_as_percent_of_their_mean_size": 2.7}, "r²SCAN-D4 against ωB97M-V": {"on_each_member's_sign": {"agree": 4, "disagree": 0}, "on_each_pair's_order": {"agree": 6, "disagree": 0}, "mean_difference": -0.0475, "mean_absolute_difference_as_percent_of_the_mean_size": 0.8, "mean_absolute_difference_in_changes_between_members_as_percent_of_their_mean_size": 7.7}, "B2GP-PLYP-D3(BJ) against ωB97M-V": {"on_each_member's_sign": {"agree": 4, "disagree": 0}, "on_each_pair's_order": {"agree": 6, "disagree": 0}, "mean_difference": -0.075, "mean_absolute_difference_as_percent_of_the_mean_size": 0.7, "mean_absolute_difference_in_changes_between_members_as_percent_of_their_mean_size": 1.9}, "CCSD(T) against ωB97M-V": {"on_each_member's_sign": {"agree": 4, "disagree": 0}, "on_each_pair's_order": {"agree": 6, "disagree": 0}, "mean_difference": 0.0575, "mean_absolute_difference_as_percent_of_the_mean_size": 0.5, "mean_absolute_difference_in_changes_between_members_as_percent_of_their_mean_size": 1.9}}}, {"quantity": "the threshold at 0 K of dissociative attachment, with the electron on what remains, in eV", "methods_and_checks": ["A threshold is the least energy that an electron has to bring for the parts at rest, with no barrier or resonance calculated, and a negative one means that the step gives out energy. Single points in PySCF, in a triple-zeta basis with diffuse functions (quadruple zeta for CCSD(T)), on ωB97X-D3(BJ) structures, with a shared spin–orbit shift and, unless the value is vertical, zero-point energy. A member may never have been made. Each ion has the lowest form that any start reached. Other isomers weren't searched for, and may lie lower. Thresholds of attachment aren't checked against measurements."], "members": [{"member": "e⁻ + SnH2(NH2)2 → SnH(NH2)2⁻ + H (X = H)", "ωB97M-V": 1.18, "PBE0-D3(BJ)": 1.14, "r²SCAN-D4": 1.11, "B2GP-PLYP-D3(BJ)": 1.11, "CCSD(T)": 1.16}, {"member": "e⁻ + SnMe2(NH2)2 → SnMe(NH2)2⁻ + CH3 (X = Me)", "ωB97M-V": 1.04, "PBE0-D3(BJ)": 1.04, "r²SCAN-D4": 0.8, "B2GP-PLYP-D3(BJ)": 0.96, "CCSD(T)": 1.0}, {"member": "e⁻ + SnF2(NH2)2 → SnF(NH2)2⁻ + F (X = F)", "ωB97M-V": 2.29, "PBE0-D3(BJ)": 2.26, "r²SCAN-D4": 2.33, "B2GP-PLYP-D3(BJ)": 2.25, "CCSD(T)": 2.35}, {"member": "e⁻ + SnCl2(NH2)2 → SnCl(NH2)2⁻ + Cl (X = Cl)", "ωB97M-V": 1.02, "PBE0-D3(BJ)": 1.07, "r²SCAN-D4": 1.05, "B2GP-PLYP-D3(BJ)": 0.95, "CCSD(T)": 1.0}], "agreement": {"margin": 0.05, "all methods": {"on_each_member's_sign": {"agree": 4, "disagree": 0}, "on_each_pair's_order": {"agree": 5, "disagree": 0, "too_close_to_tell": 1}}, "PBE0-D3(BJ) against ωB97M-V": {"on_each_member's_sign": {"agree": 4, "disagree": 0}, "on_each_pair's_order": {"agree": 5, "disagree": 0, "too_close_to_tell": 1}, "mean_difference": -0.005, "mean_absolute_difference_as_percent_of_the_mean_size": 2.2, "mean_absolute_difference_in_changes_between_members_as_percent_of_their_mean_size": 7.6}, "r²SCAN-D4 against ωB97M-V": {"on_each_member's_sign": {"agree": 4, "disagree": 0}, "on_each_pair's_order": {"agree": 5, "disagree": 0, "too_close_to_tell": 1}, "mean_difference": -0.06, "mean_absolute_difference_as_percent_of_the_mean_size": 6.9, "mean_absolute_difference_in_changes_between_members_as_percent_of_their_mean_size": 23.8}, "B2GP-PLYP-D3(BJ) against ωB97M-V": {"on_each_member's_sign": {"agree": 4, "disagree": 0}, "on_each_pair's_order": {"agree": 5, "disagree": 0, "too_close_to_tell": 1}, "mean_difference": -0.065, "mean_absolute_difference_as_percent_of_the_mean_size": 4.7, "mean_absolute_difference_in_changes_between_members_as_percent_of_their_mean_size": 3.0}, "CCSD(T) against ωB97M-V": {"on_each_member's_sign": {"agree": 4, "disagree": 0}, "on_each_pair's_order": {"agree": 5, "disagree": 0, "too_close_to_tell": 1}, "mean_difference": -0.005, "mean_absolute_difference_as_percent_of_the_mean_size": 2.5, "mean_absolute_difference_in_changes_between_members_as_percent_of_their_mean_size": 7.6}}}]}